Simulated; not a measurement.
{"formula": "C8H4N8Tl2", "space_group": "C2/c", "property": "relaxed structure and formation energy", "method": {"name": "r²SCAN+rVV10", "program": "our DFT code", "known_error": "On molecular and organic crystals with hydrogen in our tests, none with a Hubbard U, it put 14 formation energies 0.1 eV per atom below their measured enthalpies, and made volumes 5% too small, on average. Its competing phases and elements may have used one too. Put on one zero, their energies agreed within 0.13 meV per atom in nine of ten, but about one magnetic run in fifty ended in another state."}, "notes": ["The values with spin–orbit coupling rest on a further run, with no atom moved. All the others leave it out. In our tests on six compounds, our DFT code and VASP differed by 0.01 eV per atom on average in the coupling's effect on the formation energy.", "The hull is built from a list of measured and predicted phases of these elements, in the same method. Most of those were relaxed by a learned potential and then loosely by DFT, which in a few left the potential's cell as it was.", "Without spin–orbit coupling, which lowers free atoms of Tl, Pb, Bi and Po, the cohesive energy is too high.", "An organic compound can lie far above the hull and still keep, since its bonds change only over high barriers.", "The groups are judged by their atoms' distances, and leave out bonds to metals.", "A label such as C1 counts that element's sites, in the structure's order.", "The formation energy is relative to hcp Tl, graphite, N₂ molecules and H₂ molecules.", "Our list of phases has no other structure of this formula, so none was compared.", "The gap in r²SCAN+rVV10 is typically 20 to 30% too narrow, by our tests.", "With spin–orbit coupling a gap in r²SCAN+rVV10 is usually too narrow, so it needn't be nearer the real one than the gap without."], "values": {"formation_energy_eV_per_atom": 0.13, "energy_above_hull_meV_per_atom": 243, "cohesive_energy_eV_per_atom": 5.06, "band_gap_eV": 3.17, "gap_is_direct": false, "least_direct_gap_eV": 3.23, "density_g_per_cm3": 3.91, "volume_Å3_per_atom": 11.98, "magnetic_order": "none", "formation_energy_with_spin_orbit_eV_per_atom": 0.146, "band_gap_with_spin_orbit_eV": 3.03, "least_direct_gap_with_spin_orbit_eV": 3.21, "covalent_groups_of_non_metals_per_formula_unit": {"C8H4N8": 1}, "dimensions_of_bonding": 3, "is_polar": false, "nearest_neighbours_Å": {"C–H": 1.08, "N–N": 1.32, "C–N": 1.34, "C–C": 1.38, "Tl–N": 2.8}, "neighbours": {"Tl": "7 N at 2.80 to 3.20 Å [1 more N at 3.37 Å]", "C1": "2 N at 1.34 and 1.35 Å and 1 C at 1.45 Å", "C2": "3 C (2 at 1.40 and 1 at 1.45 Å)", "C3 and C4": "1 H at 1.08 Å and 2 C at 1.38 to 1.40 Å (C–C–C 120 to 121°)", "N1": "2 N at 1.32 and 1.33 Å (109° apart) and 2 Tl at 2.81 and 3.15 Å", "N2": "2 N at 1.32 and 1.33 Å (110° apart) and 2 Tl at 2.80 and 3.05 Å", "N3": "1 N at 1.33 Å, 1 C at 1.35 Å (N–N–C 105°) and 2 Tl at 2.82 and 3.10 Å", "N4": "1 N at 1.33 Å, 1 C at 1.34 Å (N–N–C 105°) and 1 Tl at 3.20 Å", "H1 and H2": "1 C at 1.08 Å"}, "shortest_distances_of_other_pairs_Å": {"Tl–C": 3.57, "Tl–Tl": 3.81}, "lowest_mixture_of_other_formulas": [{"formula": "C3H6N6", "space_group": "P2_1/c", "share_of_atoms": 0.455, "formation_energy_eV_per_atom": -0.23}, {"formula": "C", "share_of_atoms": 0.273}, {"formula": "N2", "space_group": "P4_2/mnm", "share_of_atoms": 0.182, "formation_energy_eV_per_atom": -0.047, "structure_is_from": "the Materials Project"}, {"formula": "Tl", "share_of_atoms": 0.091}], "energy_above_that_mixture_meV_per_atom": 243}, "measured": ["Measured at 100 K: a = 24.957 Å, b = 3.881 Å, c = 12.682 Å and β = 117.81° (Dalton Transactions, 2012; COD 7018857). The relaxed volume is 3.0% smaller. In the measured cell, the relaxed fractional coordinates put every atom but H within 0.11 Å of its measured place, and every H within 0.21 Å. A measured place of H is often rough, above all where it was found with X-rays, which hardly see H and put it too near the atom that it is bonded to.", "Measured: volume 12.35 Å³/atom (100 K, diffraction)."], "structure": {"cell": {"a": 24.369, "b": 3.806, "c": 12.757, "beta": 116.99}, "sites": [["Tl", "8f", 0.0554, 0.0117, 0.425], ["C", "8f", 0.1404, 0.4086, 0.2906], ["C", "8f", 0.1962, 0.3289, 0.3972], ["C", "8f", 0.2015, 0.4177, 0.5079], ["C", "8f", 0.2455, 0.1598, 0.3906], ["N", "8f", 0.0496, 0.4177, 0.6759], ["N", "8f", 0.0736, 0.4372, 0.112], ["N", "8f", 0.0907, 0.4317, 0.7888], ["N", "8f", 0.1304, 0.325, 0.1813], ["H", "8f", 0.1646, 0.4458, 0.016], ["H", "8f", 0.2419, 0.0867, 0.3056]], "relaxed_in": "r²SCAN+rVV10", "before_relaxation": {"source": "a measured one from the Crystallography Open Database", "space_group": "C2/c", "cell": {"a": 24.957, "b": 3.881, "c": 12.682, "beta": 117.81}, "sites": [["Tl", "8f", 0.0564, 0.0121, 0.4285], ["C", "8f", 0.1388, 0.4119, 0.2925], ["C", "8f", 0.1958, 0.3292, 0.3996], ["C", "8f", 0.2041, 0.413, 0.5128], ["C", "8f", 0.2424, 0.1672, 0.387], ["N", "8f", 0.0481, 0.4138, 0.6804], ["N", "8f", 0.0697, 0.4462, 0.1122], ["N", "8f", 0.0909, 0.4363, 0.795], ["N", "8f", 0.1269, 0.3349, 0.1802], ["H", "8f", 0.1726, 0.4734, 0.0214], ["H", "8f", 0.2374, 0.1123, 0.3099]]}}, "notes_on_the_results": {"notes": ["DFT reaches this structure both by itself and after a learned potential has taken the relaxation's first steps. No distortion of lower symmetry was looked for, except any that an order of spins or orbitals brings, so the crystal may be unstable against one.", "Through its 7 N, Tl shares faces with 2 Tl. That count leaves out C.", "The relaxed crystal is itself among the listed phases, and the Materials Project or the COD lists a sample in its space group.", "No moments survive from a start with parallel spins.", "The band gap is indirect, from a point near k = (1, 0.12, 0) to the zone-boundary point k = (0.5, 0.5, −0.5). The least direct gap lies at a point near k = (0.7, 0, 0.21). Here k is in the reciprocal axes of the conventional cell."]}, "run_times": {"relaxation_and_ground_state": ["The learned potential PET-MAD, first guess at the structure, which DFT may not use (44 atoms): 25 s on 4 vCPUs (Intel Xeon).", "Our DFT code, r²SCAN+rVV10 single point, 3 runs (44 atoms): from 12 s (20 k-points, spin-polarised) to 18 s (15 k-points) on 16 vCPUs, summing to 43 s.", "Our DFT code, r²SCAN+rVV10 relaxation, 5 runs (44 atoms): from 9 s (24 k-points, 2 steps) to 28 s (20 k-points, 15 steps) on 16 vCPUs (AMD EPYC), summing to 88 s.", "Our DFT code, r²SCAN+rVV10 single point with band energies, 3 runs (44 atoms, 24 k-points): from 9 s (bands at 15 k-points) to 22 s (bands at 47 k-points) on 16 vCPUs (AMD EPYC), summing to 46 s.", "Our DFT code, r²SCAN+rVV10+SOC single point with band energies, 2 runs (44 atoms, 15 k-points): 26 s (bands at 12 k-points) and 34 s (with a search for the band edges over many further k-points) on 16 vCPUs (AMD EPYC).", "Together these used 65 vCPU-minutes."]}}